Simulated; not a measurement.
{"formula": "La5Au2Sb", "space_group": "I4/mcm", "property": "magnetic ground state among collinear orders", "method": {"name": "r²SCAN", "program": "dft", "known_error": "On metals with no moment on V to Ni or in an f shell in our tests, it told rightly whether a magnet has a net moment or is an antiferromagnet in 4 of 7, gave moments to 7 of 18 that have no magnetic order, and made weak magnets' moments several times too large. Its competing phases and elements may have used any of our builds. Put on one zero, their energies agreed within 0.13 meV per atom in nine of ten, but about one magnetic run in fifty ended in another state."}, "notes": ["The moments are spins alone, and a site's is that within a sphere whose radius is about 0.4 of its atom's shortest bond.", "A label such as La2 counts that element's sites, in the structure's order.", "The values with spin–orbit coupling rest on a further run, with no atom moved and the spins started along c. All the others leave it out.", "The polarisation is averaged over about 0.1 eV."], "caution": "Some of these results are doubtful; see the notes after them.", "structure": {"cell": {"a": 8.507, "c": 13.679}, "sites": [["La", "4c", 0, 0, 0], ["La", "16l", 0.1571, 0.6571, 0.1439], ["Au", "8h", 0.3639, 0.8639, 0], ["Sb", "4a", 0, 0, 0.25]], "relaxed_in": "r²SCAN", "starting_structure": "a calculated one, made by putting other elements into a structure from the Materials Project or the Crystallography Open Database and relaxing it with the learned potential PET-OMat"}, "values": {"magnetic_order": "ferromagnetic", "kind_of_order_is_decided_in_this_method": true, "net_moment_μB_per_formula_unit": 1.16, "magnetisation_T": 0.055, "site_moments_μB": {"La2": 0.11}, "spin_polarisation_at_fermi_level_percent": 13, "with_spin_orbit": {"net_spin_moment_μB_per_formula_unit": 1.14}, "without_it_on_the_same_k_points": {"net_spin_moment_μB_per_formula_unit": 1.16}, "list_of_orders": [{"order": "parallel spins", "energy_meV_per_magnetic_atom": 0}, {"order": "no moments", "energy_meV_per_magnetic_atom": 10.2}]}, "ground_state": {"method": "r²SCAN", "program": "dft", "energy_above_hull_meV_per_atom": 36}, "notes_on_the_results": {"notes": ["By their coarse meshes of k-points, the list's energies can be several meV off.", "DFT often gives a metal weak moments that the real one lacks, so this one's may not be real.", "This is the lowest state found from seven collinear starts. The list's distances and energies, per magnetic atom, are from rougher runs with fewer k-points, on the structure relaxed from parallel spins. With the two compared states relaxed and with the full k-points, the best other state lies 9.4 meV per magnetic atom higher. The atoms that count as magnetic here are 4/5 of the La."]}}